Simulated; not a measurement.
{"film": "amorphous In–Ga–Zn oxide (In:Ga:Zn = 4:2:3)", "defect": "an oxygen vacancy", "method": "Plane-wave PAW DFT in VASP 6.6.1, with the potentials In_d, Ga_d_GW, Zn, O and H, at 450 eV, in a periodic amorphous cell of about 72 metal atoms, made self-consistent at the one k-point (¼, ¼, ¼). Each run begins with a rough one in PBEsol, which in a charged cell gives a BRMIX warning, as it starts from neutral atoms. Every run is a single point at a structure that r²SCAN relaxed in our DFT code, in a cell that a learned potential had quenched. A defect's structure is a minimum from a search about one site. It needn't be the lowest there, nor its charge the stable one. The cell has one defect for about 100 O, and a uniform background cancels any charge. Its O are matched to the perfect film's by the least movement, which also names any vacant site, and a distance from the defect is from the nearest of that site and its H. The O K edge is the absorption of X-rays by one O's 1s electron, in the dipole approximation, as the mean of three polarisations. The cell is made self-consistent, without spin, with a whole 1s electron or half of one taken from that O and from the cell, in the meta-GGA r²SCAN or LAK. With that density held, the empty levels are found at four special k-points. A line's energy is its level, plus the cost in total energy of the whole hole in the same functional, plus one constant for each method, which puts crystalline ZnO's highest peak at 537.6 eV, the median of seven published spectra, which span 1.1 eV. Lines are Gaussians, 1 eV wide at half height, and there are no vibrations or excitations of a second electron. Everything is for 528 to 548 eV. The edge is where the cross-section first reaches 0.25 Mb, the mean energy is weighted by it, and a peak is a maximum that stands out by 3% of the highest. An initial-state shift is the depth of r²SCAN's 1s level with no hole, less the mean in the perfect cell. For that, the levels of the half of the atoms that lie furthest from the defect are aligned with the perfect cell's. The O is the hydroxyl's, or at a vacancy the one within 4 Å whose level the vacancy changes most, up or down. It's compared with the O at the same site of the perfect film. A film's spectrum would be the mean over all its O. The initial-state shifts aren't corrected for the charged defect's periodic images or background. In, Ga and Zn count as bonded to O within 2.65, 2.35 and 2.5 Å, and to H within 2.45, 2.2 and 2.25, and H to O within 1.3.", "film's_making": "The film is modelled by 6 cubic, periodic and stoichiometric cells of 168 atoms, with no surface and no hydrogen of their own. A learned potential cooled each from a melt, at 10 K/ps from 1,900 to 700 K, at no pressure. 2 more of this film's cells were dropped for beginning to crystallise. r²SCAN relaxed the cells to zero pressure, though a cube keeps a shear stress of about 1 GPa, and aged them: it put a vacancy (neutral, and +2) or a proton at each O, or a hydride beside each metal atom, relaxed, undid that and relaxed again, and kept any form that was over 0.04 eV lower with no O–O or metal–metal bond. A wider search can still find lower ones. A sputtered or ALD film isn't made so, and its structure may differ.", "known_errors": "At three sites in r²SCAN with a whole hole, a 3×3×3 mesh in place of the four k-points changed the cross-section by 1% on average, and moved the edge and peaks by at most 0.1 eV, though a faint peak can come or go. No larger cell was tried, and no second code has repeated a spectrum.", "lab_check": "Six measured peaks of crystalline β-Ga₂O₃, In₂O₃ and Mg(OH)₂ were compared with our nearest ones. On the scale that we had fixed beforehand, from the highest peaks of ZnO and MgO, r²SCAN's with a whole hole were 1.0 eV off on average, or 30% of the peaks' spacing, which misses our bar of 15%. That matched different peaks of MgO, so after seeing the spectra we set the scale here on ZnO alone. On it the miss is 0.5 eV (15%) with a whole hole in either functional, which is no fresh test. Half a hole does as well on the oxides, but gives no separate first peak in the hydroxide. The heights weren't checked, and we found no measured spectrum of a film like these or of a defect.", "series": "O K edges: oxygen vacancies in amorphous In–Ga–Zn oxide (In:Ga:Zn = 4:2:3)", "cell": {"name": "cell 6, site 86, from a later search", "atoms_with_no_defect": "In32 Ga16 Zn24 O96", "side_Å": 13.03, "film's_density_g/cm³": 6.04}, "charge": "+2", "metals_about_the_vacant_site_in_the_perfect_film": "In2GaZn", "atoms_within_4_Å_of_the_defect_or_described_below,_by_their_numbers_in_this_cell,_xyz_in_Å": "the vacant site: 0.00 0.00 0.00; In 18: 1.81 -0.64 0.96; O 76: -1.46 1.65 0.02; Zn 58: -0.96 0.93 1.89; O 158: 0.51 -2.23 0.55; Ga 47: -0.18 2.18 -1.28; O 75: 0.49 -0.17 2.59; In 26: -1.03 -2.32 -0.82; O 144: -0.30 1.12 -2.72; O 110: 0.08 -1.81 -2.45; O 139: -2.77 -1.04 -0.78; O 147: 2.84 -1.07 -0.87; O 86: 1.14 3.11 -0.43; O 146: 2.72 1.25 1.64; In 17: -3.13 0.99 -1.06; O 156: -2.59 0.06 2.32; O 85: -0.41 2.83 2.17; Zn 49: 1.94 -1.99 -2.31; O 77: -2.13 -3.19 1.00; In 1: -3.35 -1.62 1.45", "O": "atom 76", "is": "the most changed O within 4 Å", "neighbours_(and_how_many_O_each_metal_has)": "Ga at 1.90 Å (4 O), Zn at 2.06 Å (4 O), In at 2.10 Å (4 O), In at 2.29 Å (5 O)", "from_the_defect_Å": 2.2, "in_the_perfect_film": "Ga at 1.92 Å (4 O), In at 2.03 Å (4 O), In at 2.11 Å (5 O), Zn at 2.38 Å (5 O)", "moved_from_there_Å": 0.47, "initial-state_shift_in_r²SCAN_eV": 0.92, "of_which_the_change_from_the_perfect_film_eV": 0.73, "absorption_in_the_perfect_film": {"cross-section_in_Mb_at_every_0.5_eV_from_528_eV": {"r²SCAN, whole hole": "0.00 0.00 0.00 0.00 0.00 0.02 0.06 0.16 0.33 0.48 0.63 0.73 0.69 0.68 0.74 0.75 0.83 0.94 0.92 0.91 0.89 0.84 0.77 0.67 0.62 0.58 0.55 0.50 0.42 0.34 0.30 0.27 0.26 0.28 0.30 0.29 0.29 0.28 0.29 0.31 0.31", "r²SCAN, half a hole": "0.00 0.00 0.00 0.00 0.01 0.04 0.10 0.21 0.33 0.45 0.62 0.70 0.68 0.70 0.73 0.77 0.81 0.89 1.00 1.09 1.10 1.08 0.98 0.91 0.85 0.81 0.77 0.68 0.55 0.45 0.38 0.34 0.35 0.36 0.34 0.34 0.32 0.32 0.33 0.33 0.34", "LAK, whole hole": "0.00 0.00 0.00 0.00 0.00 0.02 0.08 0.17 0.34 0.47 0.61 0.70 0.65 0.67 0.74 0.74 0.82 0.92 0.87 0.86 0.83 0.79 0.74 0.64 0.59 0.56 0.54 0.50 0.42 0.34 0.29 0.26 0.25 0.28 0.30 0.29 0.28 0.27 0.29 0.30 0.31"}, "peaks_in_eV_(and_Mb)": {"r²SCAN, whole hole": "533.5 (0.73), 536.6 (0.94)", "r²SCAN, half a hole": "538.1 (1.10)", "LAK, whole hole": "533.5 (0.70), 536.5 (0.92), 545.0 (0.30)"}, "edge_eV": {"r²SCAN, whole hole": 531.79, "r²SCAN, half a hole": 531.66, "LAK, whole hole": 531.75}, "mean_energy_eV": {"r²SCAN, whole hole": 538.43, "r²SCAN, half a hole": 538.71, "LAK, whole hole": 538.42}}, "absorption_with_the_defect": {"cross-section_in_Mb_at_every_0.5_eV_from_528_eV": {"r²SCAN, whole hole": "0.00 0.00 0.00 0.00 0.00 0.00 0.01 0.06 0.23 0.58 0.85 0.88 0.92 0.90 0.88 0.77 0.74 0.87 0.84 0.72 0.72 0.69 0.65 0.69 0.60 0.51 0.49 0.46 0.45 0.47 0.45 0.40 0.37 0.33 0.32 0.30 0.29 0.30 0.29 0.28 0.30", "r²SCAN, half a hole": "0.00 0.00 0.00 0.00 0.00 0.01 0.04 0.12 0.32 0.57 0.71 0.85 0.95 0.98 0.90 0.77 0.86 0.97 0.92 0.91 0.92 0.87 0.91 0.87 0.76 0.71 0.62 0.55 0.57 0.59 0.57 0.52 0.46 0.42 0.38 0.36 0.36 0.34 0.32 0.33 0.35", "LAK, whole hole": "0.00 0.00 0.00 0.00 0.00 0.00 0.02 0.08 0.29 0.65 0.81 0.83 0.89 0.89 0.85 0.73 0.72 0.86 0.79 0.68 0.70 0.65 0.62 0.66 0.56 0.48 0.47 0.45 0.44 0.47 0.45 0.40 0.35 0.32 0.31 0.30 0.28 0.29 0.28 0.28 0.29"}, "peaks_in_eV_(and_Mb)": {"r²SCAN, whole hole": "534.0 (0.92), 536.7 (0.89), 539.5 (0.69), 542.6 (0.47)", "r²SCAN, half a hole": "534.5 (0.98), 536.5 (0.97), 539.1 (0.92), 542.4 (0.59)", "LAK, whole hole": "534.2 (0.89), 536.6 (0.87), 539.4 (0.66), 542.6 (0.47)"}, "edge_eV": {"r²SCAN, whole hole": 532.04, "r²SCAN, half a hole": 531.85, "LAK, whole hole": 531.93}, "mean_energy_eV": {"r²SCAN, whole hole": 538.44, "r²SCAN, half a hole": 538.69, "LAK, whole hole": 538.39}}, "change_from_the_perfect_film_eV": {"edge": {"r²SCAN, whole hole": 0.25, "r²SCAN, half a hole": 0.2, "LAK, whole hole": 0.18}, "mean energy": {"r²SCAN, whole hole": 0.01, "r²SCAN, half a hole": -0.02, "LAK, whole hole": -0.03}}, "run_times": ["r²SCAN ground state, with core levels and field gradients, in VASP, 2 runs (167 to 168 atoms): 496 to 566 s each on 16 vCPUs (AMD EPYC).", "r²SCAN single point with a core hole, and its absorption at that density, in VASP, 2 runs (167 to 168 atoms): 2,205 to 2,847 s each on 16 vCPUs (AMD EPYC, Intel Xeon).", "r²SCAN single point with half a core hole, and its absorption at that density, in VASP, 2 runs (167 to 168 atoms): 1,888 to 3,178 s each on 16 vCPUs (AMD EPYC, Intel Xeon).", "LAK single point with a core hole, and its absorption at that density, in VASP, 2 runs (167 to 168 atoms): 1,558 to 2,806 s each on 16 vCPUs (AMD EPYC, Intel Xeon).", "LAK ground state, with core levels and field gradients, in VASP, 2 runs (167 to 168 atoms): 602 to 709 s each on 16 vCPUs (AMD EPYC, Intel Xeon)."]}